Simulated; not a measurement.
{"formula": "Sr6Pd2N", "space_group": "P2_1/c", "property": "relaxed structure and formation energy", "method": {"name": "r²SCAN", "program": "dft", "known_error": "On alloys and other crystals with few anions or none in our tests, it missed measured formation enthalpies by 0.05 eV per atom and volumes by 1.5% on average. Its competing phases and elements may have used any of our builds. Put on one zero, their energies agreed within 0.13 meV per atom in nine of ten, but about one magnetic run in fifty ended in another state."}, "notes": ["A learned potential took the relaxation's first steps, and DFT finished it. No distortion of lower symmetry was looked for, except any that an order of spins or orbitals brings, so the crystal may be unstable against one.", "The hull is built from a list of measured and predicted phases of these elements, in the same method. Most of those were relaxed by a learned potential and then loosely by DFT, which in a few left the potential's cell as it was.", "In our tests the cohesive energies of 22 transition metals missed by 0.4 eV per atom on average, and a compound carries its elements' errors in proportion.", "The states at the Fermi level are averaged over about 0.1 eV.", "A label such as Sr1 counts that element's sites, in the structure's order.", "The formation energy is relative to fcc Sr (ferromagnetic in r²SCAN, unlike the real metal; the moments lower that metal by about 8 meV per Sr atom), fcc Pd (ferromagnetic in r²SCAN, unlike the real metal; the moments lower that metal by about 10 meV per Pd atom) and N₂ molecules.", "Our list of phases has no other structure of this formula, so none was compared."], "caution": "Some of these results are doubtful; see the notes after them.", "structure": {"cell": {"a": 7.153, "b": 8.009, "c": 12.401, "beta": 124.46}, "sites": [["Sr", "4e", 0.1147, 0.0385, 0.2364], ["Sr", "4e", 0.2122, 0.7074, 0.0601], ["Sr", "4e", 0.3615, 0.156, 0.061], ["Pd", "4e", 0.2885, 0.1045, 0.751], ["N", "2a", 0, 0, 0]], "relaxed_in": "r²SCAN", "before_relaxation": {"source": "a calculated one from the Alexandria database", "space_group": "P2_1/c", "cell": {"a": 7.147, "b": 8.06, "c": 12.449, "beta": 124.15}, "sites": [["Sr", "4e", 0.1136, 0.0372, 0.236], ["Sr", "4e", 0.2135, 0.706, 0.0598], ["Sr", "4e", 0.3626, 0.1572, 0.0607], ["Pd", "4e", 0.2896, 0.1051, 0.7503], ["N", "2a", 0, 0, 0]]}}, "values": {"formation_energy_eV_per_atom": -0.507, "energy_above_hull_meV_per_atom": 29, "cohesive_energy_eV_per_atom": 3.15, "band_gap_eV": 0.0, "states_at_fermi_level_per_eV_per_atom": 0.48, "unenhanced_sommerfeld_coefficient_mJ_per_K2_per_mol_of_atoms": 1.13, "density_g_per_cm3": 4.27, "volume_Å3_per_atom": 32.54, "magnetic_order": "ferromagnetic", "kind_of_order_is_decided_in_this_method": false, "net_moment_μB_per_formula_unit": 0.43, "dimensions_of_bonding": 3, "is_polar": false, "nearest_neighbours_Å": {"Sr–N": 2.57, "Sr–Pd": 3.07}, "neighbours": {"Sr1": "1 N at 2.58 Å and 2 Pd at 3.08 and 3.19 Å", "Sr2": "1 N at 2.66 Å and 3 Pd (1 at 3.27, 1 at 3.32 and 1 at 3.57 Å)", "Sr3": "1 N at 2.57 Å, 3 Pd (1 at 3.07, 1 at 3.30 and 1 at 3.60 Å) and 4 Sr at 3.62 to 3.75 Å", "Pd": "8 Sr at 3.07 to 3.60 Å", "N": "6 Sr (2 at 2.57, 2 at 2.58 and 2 at 2.66 Å) [NSr₆ octahedron]"}, "lowest_mixture_of_other_formulas": [{"formula": "Sr7Pd3", "space_group": "Pnma", "share_of_atoms": 0.444, "formation_energy_eV_per_atom": -0.425, "structure_is_by_analogy": true}, {"formula": "Sr2N", "space_group": "R-3m", "share_of_atoms": 0.333, "formation_energy_eV_per_atom": -0.683, "structure_is_from": "the Materials Project"}, {"formula": "Sr3Pd2", "space_group": "R-3", "share_of_atoms": 0.222, "formation_energy_eV_per_atom": -0.538, "structure_is_by_analogy": true}], "energy_above_that_mixture_meV_per_atom": 29}, "notes_on_the_results": {"notes": ["The magnetic order is undecided, since no order with opposed spins was tried. DFT often gives a metal weak moments that the real one lacks, so this one's may not be real."]}, "run_times": {"relaxation_and_ground_state": ["The learned potential PET-MAD, first guess at the structure, which DFT may not use (18 atoms): 17 s on 4 vCPUs (Intel Xeon).", "r²SCAN single point, 6 runs (18 atoms): from 9 s (60 k-points, light settings) to 83 s (144 k-points, spin-polarised) on 16 vCPUs (AMD EPYC), summing to 3.0 min.", "r²SCAN relaxation (18 atoms, 72 k-points, spin-polarised, 4 steps): 53 s on 16 vCPUs (AMD EPYC).", "r²SCAN single point with band energies (18 atoms, 144 k-points, bands at 144 k-points, spin-polarised): 1.8 min on 16 vCPUs (AMD EPYC).", "Together these used 90 vCPU-minutes."]}}